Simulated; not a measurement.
{"formula": "SnGe3Se4", "space_group": "Pm", "property": "relaxed structure and formation energy", "method": {"name": "r²SCAN+rVV10", "program": "dft", "known_error": "On layered crystals in our tests, it missed measured formation enthalpies by 0.08 eV per atom and volumes by 1.9% on average. Its competing phases and elements may have used any of our builds. Put on one zero, their energies agreed within 0.13 meV per atom in nine of ten, but about one magnetic run in fifty ended in another state."}, "notes": ["A learned potential took the relaxation's first steps, and DFT finished it. No distortion of lower symmetry was looked for, except any that an order of spins or orbitals brings, so the crystal may be unstable against one.", "The values with spin–orbit coupling rest on a further run, with no atom moved. All the others leave it out.", "The hull is built from a list of measured and predicted phases of these elements, in the same method. Most of those were relaxed by a learned potential and then loosely by DFT, which in a few left the potential's cell as it was.", "A label such as Ge1 counts that element's sites, in the structure's order.", "The formation energy is relative to grey Sn, diamond Ge and trigonal Se.", "Our list of phases has no other structure of this formula, so none was compared."], "caution": "Some of these results are doubtful; see the notes after them.", "values": {"formation_energy_eV_per_atom": -0.271, "energy_above_hull_meV_per_atom": 30, "cohesive_energy_eV_per_atom": 3.58, "band_gap_eV": 0.98, "gap_is_direct": false, "least_direct_gap_eV": 1.1, "density_g_per_cm3": 5.53, "volume_Å3_per_atom": 24.51, "magnetic_order": "none", "formation_energy_with_spin_orbit_eV_per_atom": -0.268, "band_gap_with_spin_orbit_eV": 0.93, "least_direct_gap_with_spin_orbit_eV": 1.07, "dimensions_of_bonding": 2, "is_polar": true, "nearest_neighbours_Å": {"Ge–Se": 2.54, "Sn–Se": 2.73}, "neighbours": {"Sn": "6 Se (3 at 2.73 to 2.77 and 3 at 3.34 to 3.49 Å) and 2 Ge at 3.47 Å [1 more Se at 3.99 Å]", "Ge1 and Ge2": "3 Se at 2.55 to 2.58 Å [GeSe₃ trigonal pyramid]", "Ge3": "3 Se (1 at 2.54 and 2 at 2.57 Å) and 2 Sn at 3.47 Å [GeSe₃, with angles of 93 and 98°]", "Se1": "3 Ge (2 at 2.57 and 1 at 2.58 Å) and 1 Sn at 3.49 Å", "Se2": "2 Ge at 2.58 Å and 1 Sn at 2.77 Å", "Se3": "1 Ge at 2.55 Å and 4 Sn (2 at 2.73 and 2 at 3.34 Å)", "Se4": "3 Ge (1 at 2.54 and 2 at 2.58 Å)"}, "shortest_distances_of_other_pairs_Å": {"Ge–Ge": 3.51, "Sn–Sn": 3.88}, "lowest_mixture_of_other_formulas": [{"formula": "GeSe", "space_group": "R-3m", "share_of_atoms": 0.75, "formation_energy_eV_per_atom": -0.242, "structure_is_from": "Alexandria"}, {"formula": "SnSe", "space_group": "Pnma", "share_of_atoms": 0.25, "formation_energy_eV_per_atom": -0.478, "structure_is_from": "the Materials Project"}], "energy_above_that_mixture_meV_per_atom": 30}, "structure": {"cell": {"a": 4.566, "b": 3.876, "c": 11.079, "beta": 90.21}, "sites": [["Sn", "1a", 0, 0, 0], ["Ge", "1a", 0.2715, 0, 0.5082], ["Ge", "1b", 0.5188, 0.5, 0.265], ["Ge", "1b", 0.7759, 0.5, 0.757], ["Se", "1a", 0.4085, 0, 0.7345], ["Se", "1a", 0.8878, 0, 0.2455], ["Se", "1b", 0.4122, 0.5, 0.0387], ["Se", "1b", 0.9045, 0.5, 0.5341]], "relaxed_in": "r²SCAN+rVV10", "before_relaxation": {"source": "a calculated one from the Open Quantum Materials Database", "space_group": "Pm", "cell": {"a": 4.508, "b": 3.968, "c": 11.296, "beta": 90.5}, "sites": [["Sn", "1a", 0, 0, 0], ["Ge", "1a", 0.277, 0, 0.5091], ["Ge", "1b", 0.5261, 0.5, 0.26], ["Ge", "1b", 0.7822, 0.5, 0.7538], ["Se", "1a", 0.4043, 0, 0.7348], ["Se", "1a", 0.9066, 0, 0.2449], ["Se", "1b", 0.4277, 0.5, 0.0345], ["Se", "1b", 0.8991, 0.5, 0.5315]]}}, "notes_on_the_results": {"notes": ["Through its 6 Se, Sn shares edges with 4 Sn and 2 Ge, and corners with 4 Sn (Sn–Se–Sn 161°) and 5 Ge. Through its 3 Se, Ge1 shares corners with 1 Sn and 6 Ge (Ge–Se–Ge 97 to 105°). Through its 3 Se, Ge2 shares edges with 2 Sn, and corners with 2 Sn and 2 Ge (Ge–Se–Ge 97°). Through its 3 Se, Ge3 shares corners with 2 Sn and 6 Ge (Ge–Se–Ge 98 to 105°).", "The strongest bonds, judged by their lengths, form layers, and the shortest contact between those is Ge–Se at 3.39 Å.", "The GeSe in the mixture lies 29 meV per atom below a measured form, which is in space group Pnma (COD 1528768).", "No moments survive from a start with parallel spins.", "The band gap is indirect, from a point near k = (0.4, 0, −0.33) to a point near k = (0, 0.38, 0). The least direct gap lies at Γ. Here k is in the reciprocal axes of the conventional cell.", "At its size, the gap in r²SCAN+rVV10 is typically 20 to 40% too narrow, by our tests, and can be under half the real one."]}, "run_times": {"relaxation_and_ground_state": ["The learned potential PET-MAD, first guess at the structure, which DFT may not use (8 atoms): 17 s on 4 vCPUs (AMD EPYC).", "r²SCAN+rVV10 single point, 2 runs (8 atoms): 7 s (32 k-points) and 15 s (50 k-points, spin-polarised) on 4 vCPUs (AMD EPYC).", "r²SCAN+rVV10 relaxation (8 atoms, 50 k-points, 10 steps): 28 s on 4 vCPUs (AMD EPYC).", "r²SCAN+rVV10 relaxation (8 atoms, 196 k-points, 9 steps): 27 s on 16 vCPUs (AMD EPYC).", "r²SCAN+rVV10 single point with band energies (8 atoms, 50 k-points, bands at 117 k-points): 11 s on 16 vCPUs (AMD EPYC).", "r²SCAN+rVV10 single point with band energies, 2 runs (8 atoms, 50 k-points): 12 s (bands at 27 k-points) and 17 s (bands at 63 k-points) on 4 vCPUs (AMD EPYC).", "r²SCAN+rVV10+SOC single point with band energies (8 atoms, 32 k-points, bands at 13 k-points): 12 s on 16 vCPUs (AMD EPYC).", "Together these used 20 vCPU-minutes."]}}